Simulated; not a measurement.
{"formula": "Ti4RuCu", "space_group": "P4/mmm", "property": "relaxed structure and formation energy", "method": {"name": "r²SCAN", "program": "dft", "known_error": "On alloys and other crystals with few anions or none in our tests, it missed measured formation enthalpies by 0.05 eV per atom and volumes by 1.5% on average. Its competing phases and elements may have used any of our builds. Put on one zero, their energies agreed within 0.13 meV per atom in nine of ten, but about one magnetic run in fifty ended in another state."}, "notes": ["A learned potential took the relaxation's first steps, and DFT finished it. No distortion of lower symmetry was looked for, except any that an order of spins or orbitals brings, so the crystal may be unstable against one.", "The hull is built from a list of measured and predicted phases of these elements, in the same method. Most of those were relaxed by a learned potential and then loosely by DFT, which in a few left the potential's cell as it was.", "In our tests the cohesive energies of 22 transition metals missed by 0.4 eV per atom on average, and a compound carries its elements' errors in proportion.", "The states at the Fermi level are averaged over about 0.1 eV.", "A label such as Ti1 counts that element's sites, in the structure's order.", "The formation energy is relative to ω-Ti (lower in r²SCAN than its usual form), hcp Ru and fcc Cu.", "Our list of phases has no other structure of this formula, so none was compared."], "values": {"formation_energy_eV_per_atom": -0.316, "energy_above_hull_meV_per_atom": 29, "cohesive_energy_eV_per_atom": 5.14, "band_gap_eV": 0.0, "states_at_fermi_level_per_eV_per_atom": 0.63, "unenhanced_sommerfeld_coefficient_mJ_per_K2_per_mol_of_atoms": 1.48, "density_g_per_cm3": 6.46, "volume_Å3_per_atom": 15.26, "magnetic_order": "none", "dimensions_of_bonding": 3, "is_polar": false, "nearest_neighbours_Å": {"Ti–Ru": 2.63, "Ti–Cu": 2.7}, "neighbours": {"Ti1": "4 Cu at 2.70 Å and 9 Ti (4 at 2.81, 4 at 3.02 and 1 at 3.29 Å)", "Ti2": "4 Ru at 2.63 Å and 9 Ti (4 at 2.81, 4 at 3.02 and 1 at 3.07 Å)", "Ru": "8 Ti at 2.63 Å and 4 Ru at 3.02 Å", "Cu": "8 Ti at 2.70 Å and 4 Cu at 3.02 Å"}, "lowest_mixture_of_other_formulas": [{"formula": "Ti2Cu", "space_group": "I4/mmm", "share_of_atoms": 0.5, "formation_energy_eV_per_atom": -0.117, "structure_is_from": "the Materials Project"}, {"formula": "Ti3Ru2", "space_group": "I4/mmm", "share_of_atoms": 0.333, "formation_energy_eV_per_atom": -0.688, "structure_is_from": "our own calculations"}, {"formula": "Ti4Ru", "space_group": "R-3m", "share_of_atoms": 0.167, "formation_energy_eV_per_atom": -0.348, "structure_is_by_analogy": true}], "energy_above_that_mixture_meV_per_atom": 29}, "structure": {"cell": {"a": 3.023, "c": 10.017}, "sites": [["Ti", "2g", 0, 0, 0.3357], ["Ti", "2h", 0.5, 0.5, 0.1535], ["Ru", "1a", 0, 0, 0], ["Cu", "1d", 0.5, 0.5, 0.5]], "relaxed_in": "r²SCAN", "before_relaxation": {"source": "a calculated one from the Alexandria database", "space_group": "P4/mmm", "cell": {"a": 3.034, "c": 10.103}, "sites": [["Ti", "2g", 0, 0, 0.3345], ["Ti", "2h", 0.5, 0.5, 0.1539], ["Ru", "1a", 0, 0, 0], ["Cu", "1d", 0.5, 0.5, 0.5]]}}, "notes_on_the_results": {"notes": ["No lower state came from starting with parallel or opposed spins."]}, "run_times": {"relaxation_and_ground_state": ["The learned potential PET-MAD, first guess at the structure, which DFT may not use (6 atoms): 14 s on 4 vCPUs (Intel Xeon).", "r²SCAN single point, 13 runs: from 6 s (6 atoms, 400 k-points, light settings) to 28 s (12 atoms, 200 k-points, spin-polarised, light settings) on 4 vCPUs (AMD EPYC), summing to 2.7 min.", "r²SCAN relaxation (6 atoms, 392 k-points, 6 steps): 14 s on 4 vCPUs (AMD EPYC).", "r²SCAN single point with band energies (6 atoms, 486 k-points, bands at 234 k-points): 19 s on 4 vCPUs (AMD EPYC).", "Together these used 14 vCPU-minutes."]}}